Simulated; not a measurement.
{"formula": "Ni5GaAl2", "space_group": "I4/mmm", "property": "plasma frequency and Fermi velocity", "method": {"name": "r²SCAN", "program": "The DFT code and BoltzTraP2 26.3.1", "known_error": "In our tests on 28 metals, its plasma frequencies missed the measured ones by 13% in the median and were mostly too high, most of all in the magnets Fe and FeSn, at 1.7 and 2.6 times the measured."}, "notes": ["BoltzTraP2 interpolated the bands from 525 irreducible k-points. The sums over the Fermi surface are at 300 K, without spin–orbit coupling. The plasma frequency is Drude's, unscreened. All electrons are taken to have one mean free path λ, which isn't calculated. Correlations that make electrons heavier are left out."], "structure": {"cell": {"a": 4.036, "c": 11.193}, "sites": [["Ni", "2a", 0, 0, 0], ["Ni", "8g", 0, 0.5, 0.1249], ["Ga", "2b", 0, 0, 0.5], ["Al", "4e", 0, 0, 0.2442]], "relaxed_in": "r²SCAN", "starting_structure": "a calculated one from the Alexandria database"}, "values": {"plasma_frequency_eV": 4.94, "rms_fermi_velocity_1e5_m_per_s": 4.2, "resistivity_times_mean_free_path_1e-16_ohm_m2": 8.85, "lowest_plasma_frequency_eV": 4.2, "highest_plasma_frequency_eV": 5.27, "resistivity_times_mean_free_path_along_best_axis_1e-16_ohm_m2": 7.88, "resistivity_times_mean_free_path_along_worst_axis_1e-16_ohm_m2": 11.7}, "ground_state": {"method": "r²SCAN", "program": "dft", "energy_above_hull_meV_per_atom": 53, "magnetic_order": "none"}, "notes_on_the_results": {"notes": ["The plasma frequency is 5.27 eV in the ab plane and 4.20 along c, with a root mean square of 4.94. On their own k-mesh, these sums have 0.61 states per eV and atom at the Fermi level.", "The resistivity times λ is 7.88 × 10⁻¹⁶ Ω m² in the ab plane and 11.7 along c, with a harmonic mean of 8.85.", "The remaining notes are on the crystal's structure and ground state.", "The crystal lies 53 meV per atom above another structure of this formula, one from OQMD in space group Cmmm."]}, "run_times": {"this_property": ["r²SCAN single point with band energies, 2 runs (8 atoms, 512 k-points): 19 s (bands at 89 k-points) and 27 s (bands at 210 k-points) on 4 vCPUs (Intel Xeon).", "r²SCAN single point with band energies, 3 runs (8 atoms, 512 k-points): from 8 s to 10 s (both of those: bands at 320 k-points) on 16 vCPUs (Intel Xeon), summing to 28 s.", "BoltzTraP2, band interpolation and Boltzmann transport, 3 runs (8 atoms, 6 bands): from 7 s (89 irreducible k-points) to 8 s (210 irreducible k-points) on 4 vCPUs (AMD EPYC), summing to 22 s.", "Together these used 12 vCPU-minutes."]}}